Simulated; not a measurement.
{"formula": "CsCrVI6", "space_group": "P312", "property": "orbital make-up of the electronic states", "method": {"name": "r²SCAN+U+rVV10 (U = 1 eV on Cr and 1 eV on V), with Löwdin's projections of the states", "program": "our DFT code", "known_error": "In our tests on eleven compounds of Cr to Ni, VASP's U, which acts on other orbitals than our DFT code's, gave the d states 1 to 9 points more of the valence edge, in one made the lowest empty state another band's, and moved the d states' centre up by up to 0.4 eV and the anion's p down by up to 0.6 in the five where those were compared, while another choice of orbitals often changes a share by 10 to 60% of itself."}, "notes": ["Our DFT code projects the states on free atoms' orbitals, made orthogonal by Löwdin's method, and our own script averages over energy, so counts and shares are approximate.", "A shell's centre is the mean energy of the middle 80% of its filled states, over all its element's atoms, and its marks are the means around their 10% and 90% points. Its count includes its share of the bonds, so a formally empty shell has one too.", "Energies are from the valence-band top, and states are counted down to −17 eV. A shell may have gaps between its marks, so its centre is a mean and needn't be a level. Weight in a distant band can pull a mark far out, and the centre too.", "The U lowers the filled states of the shell that it acts on and raises the empty ones, so these figures depend on its size.", "The shares of the highest filled and the lowest empty state are means over any states that are degenerate with them. Those within 0.3 eV can differ, since a flatter band nearby can outweigh that state.", "The rest of the states lies in shells that aren't named, such as most elements' outer s, or in no orbital, as between the atoms. Most metals' empty p shells aren't projected on, so their neighbours' counts and shares take in part of that weight.", "The empty d shell of Cs isn't projected on, so the other atoms' shares take in part of that weight.", "These states are calculated without spin–orbit coupling, which would split Cs 5p and I 5p.", "The remaining notes are on the crystal's structure and ground state.", "In our tests on five chlorides and bromides, the gap in r²SCAN with a U was up to 1.5 eV too narrow.", "r²SCAN+U+rVV10 can choose the wrong magnetic order, or give one to a crystal that really has none."], "caution": "The crystal's structure or ground state is in some doubt; see the notes after the results.", "values": {"filled_shells": {"Cs 5p": {"electrons_per_atom": 6.0, "centre_eV": -8.35, "lower_mark_eV": -8.4, "upper_mark_eV": -8.3}, "Cr 3d": {"electrons_per_atom": 4.7, "centre_eV": -2.83, "lower_mark_eV": -4.0, "upper_mark_eV": -1.7}, "V 3d": {"electrons_per_atom": 3.7, "centre_eV": -0.8, "lower_mark_eV": -2.8, "upper_mark_eV": -0.1}, "I 5p": {"electrons_per_atom": 5.4, "centre_eV": -2.25, "lower_mark_eV": -3.8, "upper_mark_eV": -1.0}}, "shares_within_0.3_eV_of_the_valence_band_top_percent": {"V 3d": 71, "I 5p": 26, "Cr 3d": 1, "the rest": 1}, "shares_within_0.3_eV_of_the_conduction_band_bottom_percent": {"I 5p": 47, "Cr 3d": 46, "V 3d": 2, "the rest": 5}, "shares_of_the_highest_filled_state_percent": {"V 3d": 65, "I 5p": 33, "Cr 3d": 1, "the rest": 1}, "shares_of_the_lowest_empty_state_percent": {"Cr 3d": 48, "I 5p": 44, "V 3d": 2, "the rest": 6}, "other_spins_edge_below_the_valence_band_top_eV": 0.7, "other_spins_edge_above_the_conduction_band_bottom_eV": 1.87, "top_and_bottom_have_opposite_spins": false}, "structure": {"cell": {"a": 7.176, "c": 8.693}, "sites": [["Cs", "1a", 0, 0, 0], ["Cr", "1d", "1/3", "2/3", 0.5], ["V", "1f", "2/3", "1/3", 0.5], ["I", "6l", 0.0087, 0.3635, 0.6825]], "relaxed_in": "r²SCAN+U+rVV10 (U = 1 eV on Cr and 1 eV on V)", "starting_structure": "a calculated one from the Alexandria database"}, "ground_state": {"method": "r²SCAN+U+rVV10", "program": "our DFT code", "energy_above_hull_meV_per_atom": 66, "magnetic_order": "ferromagnetic", "kind_of_order_is_decided_in_this_method": false}, "notes_on_the_results": {"notes": ["The highest energy at which Cs 5p holds most of the states is −8.28 eV, and the next band begins 3.65 eV above that.", "The remaining notes are on the crystal's structure and ground state.", "The magnetic order is undecided, since the lowest states are too close to rank with confidence."]}, "run_times": {"this_property": ["Our DFT code, r²SCAN+U+rVV10 single point with density of states (9 atoms, 100 k-points, 567-point k-mesh for the density of states, spin-polarised): 48 s on 16 vCPUs (AMD EPYC)."]}}